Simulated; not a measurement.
{"formula": "CoNb2O6", "space_group": "P4_2/mnm", "property": "effective masses", "method": {"name": "r²SCAN+U without spin–orbit coupling or phonons, as the bare bands' conductivity masses, averaged over each edge's carriers at 300 K", "program": "The DFT code and BoltzTraP2 26.3.1"}, "notes": ["A carrier's mass is the harmonic mean over directions.", "The distance to the next band is the least at one k-point, among the states within 0.1 eV of the edge.", "The masses are averaged over magnetic domains.", "The moments are held in their order, which a real crystal may have lost at 300 K. Another order, even of nearly the same energy, can halve or double a heavy mass.", "These masses can depend strongly on the U, and with the same U two codes differed by a quarter in one of our tests. Real carriers in such a crystal may hop as small polarons, which are left out.", "The remaining notes are on the crystal's structure and ground state.", "In our tests on oxides, the gap in r²SCAN with a U missed measured ones by 0.5 eV on average, and was about as often too wide as too narrow.", "r²SCAN+U can choose the wrong magnetic order, or give one to a crystal that really has none."], "caution": "Some of these results are doubtful; see the notes after them.", "structure": {"cell": {"a": 4.753, "c": 9.141}, "sites": [["Co", "2a", 0, 0, 0], ["Nb", "4e", 0, 0, 0.331], ["O", "4f", 0.311, 0.311, 0], ["O", "8j", 0.2958, 0.2958, 0.324]], "relaxed_in": "r²SCAN+U (U = 2.3 eV on Co)", "starting_structure": "a calculated one from the Materials Project"}, "values": {"electron_mass_mₑ": 2.3, "electron_masses_by_direction_mₑ": {"in the ab plane": 4.8, "along c": 1.1}, "electron_density_of_states_mass_mₑ": 4.6, "effective_density_of_conduction_states_at_300_K_per_cm3": 2.5e+20, "distance_to_the_next_conduction_band_of_its_spin_eV": 0.01, "hole_mass_mₑ": 5.1, "hole_masses_by_direction_mₑ": {"in the ab plane": 4.2, "along c": 8.7}, "hole_density_of_states_mass_mₑ": 6.5, "effective_density_of_valence_states_at_300_K_per_cm3": 4.1e+20, "distance_to_the_next_valence_band_of_its_spin_eV": 0.0}, "ground_state": {"method": "r²SCAN+U", "program": "dft", "energy_above_hull_meV_per_atom": 24, "magnetic_order": "antiferromagnetic"}, "notes_on_the_results": {"notes": ["The magnetic cell is twice as large as the crystal's primitive cell. That folds the bands, so the next band can be the same one, brought from another wavevector.", "The remaining notes are on the crystal's structure and ground state.", "The crystal lies 24 meV per atom above another structure of this formula, a measured one (COD 8103680) in space group Pbcn."], "on_the_method": {"known_error": "We have no test on magnets or on bands as narrow as its holes', whose masses depend strongly on the functional and the U, and whose real carriers often hop as small polarons."}}, "run_times": {"this_property": ["r²SCAN+U single point with band energies, 8 runs (36 atoms, 96 k-points, spin-polarised): from 48 s (bands at 1 k-point) to 4.0 min (bands at 252 k-points) on 16 vCPUs (AMD EPYC), summing to 22 min.", "BoltzTraP2, band interpolation and Boltzmann transport (36 atoms, 28 bands, 462 irreducible k-points): 7 s on 4 vCPUs (Intel Xeon).", "Together these used 5.9 vCPU-hours."]}}